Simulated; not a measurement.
{"subject": "Diffusion of one P adatom on Co(0001)", "series": ["Adatoms on Co(0001), in which the adatom changes", "P adatoms on metals' close-packed faces, in which the substrate's metal changes"], "substrate": "The cell has Co₆₄ and one adatom, in 10.06 × 10.06 Å at 60°, and is 22.0 Å high. It was cut from the hcp crystal (a = 2.516 Å in RPBE, and r²SCAN+rVV10's c/a of 1.626), with close-packed rows along x, and its lowest 32 atoms are held. In RPBE the slab's moments of over 0.3 μB are all parallel. The clean slab was relaxed in each semilocal method, also from one random shake, which found nothing lower by over 0.02 eV. No other reconstruction was tried, whatever the real face does.", "method": {"RPBE": "Plane-wave PAW in the DFT code, with a cutoff of 420 eV (the middle of a smooth one), 3 × 3 k-points centred on Γ, Gaussian smearing of 0.15 eV extrapolated to zero, and a dipole correction. Spin is collinear, with a free moment. Each site and saddle is converged to 0.03 eV/Å on DFT's own forces, and each saddle's DFT curvature along its path is negative or nearly zero, unless a doubt says otherwise. Forces had an SCF tolerance of 1e-6 eV an atom, which is looser than the default. Each energy had the default, and the program's search for lower electronic states. In a magnetic slab that search keeps the order of the slab's moments.", "r²SCAN+rVV10": "Converged in the same way at its own lattice constant (-2.1%), with a cutoff of 510 eV. RPBE's points didn't give its barriers, so it had a search of its own, from those paths.", "search": "The learned potential PET-OMat-S v1.0.0, corrected to this case's 12 RPBE points, proposed the structures. From 6 unlike places it found 2 sites and traced 2 paths between sites. Exchange with the surface's atoms isn't covered. Every energy here is DFT's, but which sites a saddle joins, and the stability of each point in other directions, rest on that corrected potential.", "left_out": "The energies have no zero-point or thermal part, and no spin–orbit coupling. The cell is neutral, and the surface has no defects but those named."}, "known_errors": ["Against 87 measured barriers on flat faces, mostly of metals, r²SCAN+rVV10's median error is 26% (0.08 eV), more often too high than too low, which misses our mark of 20%. Between cases that share an adatom or a substrate and differ by over 0.1 eV, it has the right order in 169 of 186 pairs, with a mean error of 47% of the mean difference. The measurements have errors too, and those of different laboratories sometimes differ severalfold. On the 67 that all three have, the median errors are 25% in r²SCAN+rVV10, 26% in PBEsol and 19% in RPBE.", "Against 26 measured adsorption energies of metal atoms, nearly all on metals, r²SCAN+rVV10's median error is 26% (0.53 eV; always guessing the measured median gives 15%), and it binds too strongly in 21. That misses our mark of 10%.", "A harder search from other starts, begun on another potential, was made for 24 random cases of this sort. It changed none of 31 barriers by over 0.03 eV, and 2 more had a value in only one of the searches. Rearranged structures are only met by chance, and it met one over 0.1 eV below the usual search's lowest in 1 of those cases. In one its lowest site was 1.6 eV (20%) higher.", "In 15 random cases on flat metals, two more layers with a finer k-mesh and more vacuum changed barriers by a mean of 0.01 eV (2% of their mean size) and at most 0.03 eV, and adsorption energies by a mean of 0.04 eV (1% or less of their mean size) and at most 0.14 eV. In 1 case the larger cell gave no barrier. In one more the two cells' lowest sites were unlike structures, 2.8 eV apart.", "In 11 random cases on flat metals, a wider cell changed barriers by a mean of 0.01 eV (3% of their mean size) and at most 0.07 eV, and adsorption energies by a mean of 0.04 eV (1% of their mean size) and at most 0.11 eV. In one more the two cells' lowest sites were unlike structures, 1.1 eV apart."], "meanings": "An adsorption energy is from the clean slab and the free atom, and is negative where the atom binds. A barrier for hopping is the highest saddle on the lowest route that was found from the adatom's lowest site to a copy of it, less that site's energy. A structure counts as rearranged, and not as a site, if an atom of the slab has left its place, or if the adatom lies over 2 Å below where it would touch the slab from above (by covalent radii).", "doubts": ["Some of these results are doubtful; see the notes after them."], "energies_eV": {"barrier for hopping, in the easiest direction": {"RPBE": 0.136, "r²SCAN+rVV10": 0.092}, "adsorption energy": {"RPBE": -4.304, "r²SCAN+rVV10": -4.773}}, "rates_per_second": {"about": "At 25, 100, 250 and 400 °C, for crossing one copy of that saddle from the site that its barrier counts from, by transition-state theory with no tunnelling or recrossing. Every method takes RPBE's prefactors, which treat the adatom alone, on a held slab, as a quantum harmonic oscillator. The prefactors haven't been checked against measurements, and an error of 0.1 eV in a barrier changes a rate 49-fold at 25 °C and 5.6-fold at 400 °C.", "hopping, in the easiest direction": {"prefactor": "4.1e12, 4.1e12, 4.0e12, 4.0e12 (from vibrations of 5.5, 5.5 and 9.9 THz at the site, and 7.4 and 10.1 THz across the saddle)", "note": "The barrier is under 3 kT from 100 °C in r²SCAN+rVV10, and from 400 °C in RPBE. The motion is then no longer by separate hops, and the rate is only a scale.", "RPBE": "2.0e10, 5.9e10, 2.0e11, 3.9e11", "r²SCAN+rVV10": "1.1e11, 2.3e11, 5.3e11, 8.3e11"}}, "routes_in_RPBE": {"barrier for hopping, in the easiest direction": "Routes of this height span the whole plane. On the corrected potential one of them has 2 moves, of 1.5 and 1.5 Å, and advances by (-1.3, 2.2) Å."}, "sites_and_saddles_in_RPBE": {"lowest site": {"place": "an hcp hollow (above an atom of the second layer)", "nearest_neighbours_A": "3 Co at 2.19", "height_over_the_clean_slab's_outermost_atom_A": 1.62, "most_displaced_atom_of_the_slab": "Co, by 0.08 Å", "adatom's_Bader_charge_e": -0.29, "adatom's_Hirshfeld_moment_muB_along_the_top_layer's": -0.09, "change_in_the_work_function_eV": 0.13, "atoms_around_the_adatom_A": "P 0.00 0.00 0.00; Co 0.00 1.52 -1.58; Co -1.32 -0.76 -1.58; Co 1.32 -0.76 -1.58; Co 2.52 1.45 -1.61; Co -2.52 1.45 -1.61; Co 0.00 -2.91 -1.61; Co 0.00 0.00 -3.56; Co 1.26 3.63 -1.63; Co -1.26 3.63 -1.63; Co 3.78 -0.73 -1.63; Co -3.78 -0.73 -1.63; Co 2.52 -2.91 -1.63; Co -2.52 -2.91 -1.63"}, "saddle of the hop": {"energy_over_the_lowest_site_eV": 0.136, "place": "a bridge", "nearest_neighbours_A": "2 Co at 2.14", "height_over_the_clean_slab's_outermost_atom_A": 1.64, "most_displaced_atom_of_the_slab": "Co, by 0.13 Å", "adatom's_Bader_charge_e": -0.33, "adatom's_Hirshfeld_moment_muB_along_the_top_layer's": -0.05, "change_in_the_work_function_eV": 0.12, "adatom's_rough_share_of_the_motion_along_the_path": 0.94, "atoms_around_the_adatom_A": "P 0.00 0.00 0.00; Co -0.71 -1.19 -1.64; Co 0.68 1.21 -1.64; Co -1.82 1.05 -1.53; Co 1.84 -1.06 -1.55; Co 0.63 -0.36 -3.58; Co 3.15 1.10 -1.65; Co 0.62 -3.28 -1.65; Co -0.63 3.29 -1.65; Co -3.17 -1.10 -1.65; Co -0.64 1.81 -3.60; Co -1.89 -0.35 -3.60; Co 1.90 3.29 -1.66; Co -1.90 -3.29 -1.66"}, "other site 1": {"energy_over_the_lowest_site_eV": 0.063, "place": "an fcc hollow (above no atom of the second layer)", "nearest_neighbours_A": "3 Co at 2.20", "height_over_the_clean_slab's_outermost_atom_A": 1.68, "most_displaced_atom_of_the_slab": "Co, by 0.06 Å", "adatom's_Bader_charge_e": -0.3, "adatom's_Hirshfeld_moment_muB_along_the_top_layer's": -0.08, "change_in_the_work_function_eV": 0.14, "atoms_around_the_adatom_A": "P 0.00 0.00 0.00; Co 1.29 0.74 -1.63; Co 0.00 -1.48 -1.63; Co -1.29 0.74 -1.63; Co 2.52 -1.46 -1.68; Co 0.00 2.91 -1.68; Co -2.52 -1.46 -1.68; Co 1.25 -0.72 -3.63; Co 0.00 1.45 -3.63; Co -1.25 -0.72 -3.63; Co 3.77 0.73 -1.69; Co 2.51 2.90 -1.69; Co -2.52 2.90 -1.69; Co 1.26 -3.63 -1.69; Co -3.77 0.73 -1.69; Co -1.26 -3.63 -1.69"}}, "in_the_other_searches": {"r²SCAN+rVV10": {"lowest site": {"place": "an fcc hollow (above no atom of the second layer)", "nearest_neighbours_A": "3 Co at 2.19", "size_of_the_adatom's_moment_muB": 0.09}, "saddle of the easiest hop": {"place": "0.2 Å from a bridge", "nearest_neighbours_A": "2 Co at 2.13, 1 Co at 2.47", "size_of_the_adatom's_moment_muB": 0.1}}}, "clean_surface": {"work_function_eV": {"RPBE": 4.75, "r²SCAN+rVV10": 5.11}, "top_layer's_d_band_centre_from_the_Fermi_level_eV": {"RPBE": {"Co": -1.36}}, "largest_Hirshfeld_moment_of_an_atom_muB": {"RPBE": 1.77, "r²SCAN+rVV10": 1.87}}, "free_atom": {"moment_muB": {"RPBE": 3.0, "r²SCAN+rVV10": 3.0}}, "notes_on_the_results": {"doubts": ["For the lowest site and saddle of the hop, the program warned in r²SCAN+rVV10 that it couldn't confirm the electronic state as the lowest."]}, "run_times": ["r²SCAN+rVV10 relaxation of a bulk metal in the DFT code (2 atoms): 14 s on 8 vCPUs (AMD EPYC).", "r²SCAN+rVV10 relaxation of a clean slab (64 atoms): 1,000 s on 16 vCPUs (AMD EPYC).", "RPBE relaxation of a bulk metal in the DFT code (2 atoms): 13 s on 8 vCPUs (AMD EPYC).", "RPBE relaxation of a clean slab, 2 runs (64 atoms): 28 to 134 s each on 16 vCPUs (AMD EPYC).", "search for sites and paths on the learned potential PET-OMat-S v1.0.0 (65 atoms): 53 s on 8 vCPUs (AMD EPYC).", "RPBE single points that steer the search in the DFT code, 3 runs (65 atoms): 82 to 451 s each on 16 vCPUs (Intel Xeon, Intel Xeon 6975P-C).", "search for sites and paths on the learned potential PET-OMat-S v1.0.0, corrected to the DFT points so far, 5 runs (65 atoms): 71 to 124 s each on 8 vCPUs (AMD EPYC, Intel Xeon).", "RPBE points that settle a minimum, and its search for lower states, in the DFT code, 2 runs (65 atoms): 159 to 273 s each on 16 vCPUs (AMD EPYC, AMD EPYC 9755).", "RPBE points that settle a saddle, and its search for lower states, in the DFT code (65 atoms): 408 s on 16 vCPUs (AMD EPYC).", "RPBE single point of a clean slab, with the search for lower states, in the DFT code (64 atoms): 142 s on 16 vCPUs (AMD EPYC).", "RPBE states of a free atom in the DFT code (1 atoms): 13 s on 8 vCPUs (AMD EPYC).", "RPBE single points for the adatom's vibrations in the DFT code, 2 runs (65 atoms): 311 to 317 s each on 16 vCPUs (Intel Xeon, Intel Xeon 6975P-C).", "r²SCAN+rVV10 single point of a clean slab, with the search for lower states, in the DFT code (64 atoms): 250 s on 16 vCPUs (AMD EPYC).", "r²SCAN+rVV10 states of a free atom in the DFT code (1 atoms): 63 s on 8 vCPUs (AMD EPYC).", "r²SCAN+rVV10 points that settle a minimum, and its search for lower states, in the DFT code, 2 runs (65 atoms): 766 to 1,748 s each on 16 vCPUs (Intel Xeon, Intel Xeon 6975P-C).", "r²SCAN+rVV10 points that settle a saddle, and its search for lower states, in the DFT code (65 atoms): 813 s on 16 vCPUs (Intel Xeon).", "r²SCAN+rVV10 single points that steer the search in the DFT code (65 atoms): 97 s on 16 vCPUs (Intel Xeon 6975P-C)."]}